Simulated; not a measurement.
{"formula": "TlInGeF6", "space_group": "P3m1", "property": "refractive index and optical absorption", "method": {"name": "r²SCAN by independent particles, moved to HSE06's gap, without excitons, local fields, phonons or spin–orbit coupling", "program": "dft", "known_error": "In our tests on 54 crystals with direct gaps over 1.2 eV, it missed the refractive index measured below the gap by 3% on average, while Abbe numbers were about a quarter too high, and absorption near the edge was often only half the measured."}, "notes": ["If p, d or f levels of Tl form a band edge, spin–orbit coupling mixes them, which can shrink the spread between polarisations.", "The onsets share the error of HSE06's gap. In our tests on ten halides of Tl or Pb, HSE06 without spin–orbit coupling missed the measured gap by 0.3 eV on average, either way.", "In our tests on five halides of Tl or Pb, HSE06's gap with the coupling was 0.4 to 1.0 eV narrower than the measured one.", "The remaining notes are on the crystal's structure and ground state.", "Without spin–orbit coupling, the gap in r²SCAN of a halide of Tl or Pb is typically about 10% too narrow.", "With spin–orbit coupling a gap in r²SCAN is usually too narrow, so it needn't be nearer the real one than the gap without."], "caution": "Some of these results are doubtful; see the notes after them.", "structure": {"cell": {"a": 5.834, "c": 4.905}, "sites": [["Tl", "1a", 0, 0, 0], ["In", "1b", "1/3", "2/3", 0.4226], ["Ge", "1c", "2/3", "1/3", 0.6698], ["F", "3d", 0.5185, 0.4815, 0.8759], ["F", "3d", 0.8143, 0.1857, 0.4608]], "relaxed_in": "r²SCAN", "starting_structure": "a calculated one from the Alexandria database"}, "values": {"refractive_index_at_long_wavelengths": 1.75, "electronic_permittivity": 3.08, "refractive_index_at_589_nm": 1.8, "refractive_index_at_589_nm_by_polarisation": {"across c": 1.8, "along c": 1.78}, "birefringence_at_long_wavelengths": 0.023, "birefringence_at_589_nm": 0.025, "abbe_number": 26, "onset_of_direct_absorption_at_1_per_μm_eV": 4.77, "onset_above_band_gap_eV": 0.11, "onset_of_direct_absorption_at_10_per_μm_eV": 5.12, "direct_absorption_at_589_nm_per_μm": 0, "efficiency_of_an_ideal_solar_cell_0.5_μm_thick_by_direct_absorption_percent": 0.0}, "ground_state": {"method": "r²SCAN", "program": "dft", "energy_above_hull_meV_per_atom": 81, "magnetic_order": "none"}, "notes_on_the_results": {"notes": ["Every transition is moved up by 0.67 eV, which makes the least direct gap 4.76 eV, as in HSE06. The band gap in HSE06 is 4.65 eV, and without phonons nothing is absorbed between the two.", "The transition across r²SCAN's least direct gap, at K, is allowed: its Kane energy 2|p|²/m is 2.43 eV, as a mean over polarisations (3.6 across c and 0.00 along c).", "Some polarisation reaches 1 per μm at 4.76 eV, and at 5.10 eV all of them do, a spread of 0.34 eV. By axis, it is first reached at 4.76 eV across c and 5.10 eV along c.", "Up to 12 eV, the mean ε₂, smoothed by 0.1 eV, has peaks of 3.8 at 5.3 eV, 4.7 at 6.7 eV, 3.5 at 8.6 eV and 2.6 at 9.9 eV.", "Spin–orbit coupling, which is left out, narrows the least direct gap by 0.27 eV, and may move the onsets by as much."]}, "run_times": {"this_property": ["HSE06 single point with band energies (9 atoms, 48 k-points, bands at 2 k-points): 18 s on 16 vCPUs (Intel Xeon).", "r²SCAN single point with independent-particle optics (9 atoms, 150 k-points, 72 bands, k·p interpolation between the k-points): 39 s on 4 vCPUs (Intel Xeon).", "r²SCAN single point with independent-particle optics (9 atoms, 150 k-points, 1 k-point for the optics, 18 empty bands): 18 s on 4 vCPUs (Intel Xeon).", "Together these used 8.6 vCPU-minutes."]}}